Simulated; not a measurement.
{"formula": "CaMgSi", "space_group": "P2_1/m", "property": "band gap", "method": {"name": "HSE06, without phonons or spin–orbit coupling, but for the values that name the coupling", "program": "dft", "known_error": "In our tests on 27 semiconductors to which it gave under 1 eV, HSE06 missed the measured gap by 0.2 eV on average."}, "notes": ["The change that spin–orbit coupling makes to the gap is from HSE06 made self-consistent with it."], "structure": {"cell": {"a": 7.334, "b": 4.431, "c": 12.625, "beta": 90.17}, "sites": [["Ca", "2e", 0.0074, 0.25, 0.2959], ["Ca", "2e", 0.5207, 0.25, 0.3779], ["Ca", "2e", 0.6494, 0.25, 0.0859], ["Mg", "2e", 0.0147, 0.25, 0.908], ["Mg", "2e", 0.1488, 0.25, 0.5405], ["Mg", "2e", 0.6497, 0.25, 0.7909], ["Si", "2e", 0.2268, 0.25, 0.0906], ["Si", "2e", 0.2773, 0.25, 0.7505], ["Si", "2e", 0.7709, 0.25, 0.5778]], "relaxed_in": "r²SCAN", "starting_structure": "a calculated one from the Alexandria database"}, "values": {"band_gap_eV": 0.46, "gap_type": "direct", "valence_top_at": "Γ", "conduction_bottom_at": "Γ", "least_direct_gap_eV": 0.46, "band_gap_with_spin_orbit_eV": 0.46, "least_direct_gap_with_spin_orbit_eV": 0.46}, "measured": ["Measured on CaMgSi (Pnma): band gap 0.26 eV (photoemission)."], "ground_state": {"method": "r²SCAN", "program": "dft", "energy_above_hull_meV_per_atom": 8, "band_gap_eV": 0.28, "magnetic_order": "none"}, "notes_on_the_results": {"notes": ["The remaining notes are on the crystal's structure and ground state.", "The crystal lies 8 meV per atom above another structure of this formula, a measured one (COD 4000954) in space group Pnma."]}, "run_times": {"this_property": ["HSE06 single point with band energies, 2 runs (18 atoms, 40 k-points, bands at 5 k-points): 26 to 27 s each on 32 vCPUs (AMD EPYC).", "HSE06 single point with band energies, 2 runs (18 atoms, 12 k-points): 13 s (bands at 5 k-points) and 19 s (bands at 6 k-points) on 16 vCPUs (AMD EPYC).", "r²SCAN+SOC single point with band energies (18 atoms, 30 k-points, with a search for the band edges over many further k-points): 20 s on 16 vCPUs (AMD EPYC).", "HSE06+SOC single point (18 atoms, 12 k-points): 41 s on 16 vCPUs (AMD EPYC).", "HSE06+SOC single point with band energies (18 atoms, 12 k-points, bands at 5 k-points): 69 s on 32 vCPUs (AMD EPYC).", "Together these used 90 vCPU-minutes."]}}